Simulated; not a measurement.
{"formula": "SrBi2Ta2O9", "space_group": "I4/mmm", "property": "barrier to an ion's migration", "of": {"ion": "O", "charge": -2, "mechanism": "interstitial", "path": "the easiest"}, "method": {"name": "a search for hops in the learned potential PET-MAD, which gave no path to be calculated in r²SCAN", "program": "UPET 0.3.1 and ASE 3.30", "known_error": "For insulators' own interstitials we have compared only four barriers with measurements, and plain r²SCAN was 0.2 to 0.4 eV too low for F in three fluorites, and 0.06 for Ag in AgBr."}, "notes": ["Within one search, any second potential only recalculates the energies, with no atom moved, and its figures aren't given here.", "The values leave out spin–orbit coupling.", "The remaining notes are on the crystal's structure and ground state.", "A real form can lie above another if it is made at high pressure or temperature. DFT can also misrank two forms, as r²SCAN puts rutile above anatase, and hcp Co above bcc.", "With spin–orbit coupling a gap in r²SCAN is usually too narrow, so it needn't be nearer the real one than the gap without."], "structure": {"cell": {"a": 3.905, "c": 24.673}, "sites": [["Sr", "2a", 0, 0, 0], ["Bi", "4e", 0, 0, 0.2005], ["Ta", "4e", 0, 0, 0.4138], ["O", "2b", 0, 0, 0.5], ["O", "4d", 0, 0.5, 0.25], ["O", "4e", 0, 0, 0.3377], ["O", "8g", 0, 0.5, 0.0774]], "relaxed_in": "r²SCAN", "starting_structure": "a calculated one from the Materials Project"}, "values": {"barrier_eV": null}, "ground_state": {"method": "r²SCAN", "program": "dft", "energy_above_hull_meV_per_atom": 21, "magnetic_order": "none"}, "notes_on_the_results": {"notes": ["No barrier is given, since the perfect crystal is unstable in the learned potential PET-MAD: relaxed from small random shifts, its atoms end up to 0.4 Å from their sites, and its energy falls by 12 meV per atom, which is too far for the search to follow hops between those sites. That rests on structures that the potential relaxed and DFT didn't.", "The remaining notes are on the crystal's structure and ground state.", "The crystal lies 21 meV per atom above another structure of this formula, a measured one (COD 1525918) in space group Cmc2_1.", "Without spin–orbit coupling, a wide gap in r²SCAN of an oxide of Bi is typically within about 10% of the measured edge of absorption."]}, "run_times": {"this_property": ["The learned potential PET-MAD, relaxations and nudged elastic bands for an interstitial's hops, unfinished (127 atoms): 59 s on 16 vCPUs (AMD EPYC)."]}}